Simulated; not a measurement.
{"formula": "Zr2N", "space_group": "R-3m", "property": "orbital make-up of the electronic states", "method": {"name": "r²SCAN, with Löwdin's projections of the states", "program": "our DFT code", "known_error": "In our tests on 61 crystals, our DFT code and VASP agreed within 0.05 eV on a centre and 1 point on a share nine times in ten, but another choice of orbitals often changes a share by 10 to 60% of itself, and typically moves a centre by 0.1 eV, or by 0.3 for an early metal's d and 0.7 for a metal's p."}, "notes": ["Our DFT code projects the states on free atoms' orbitals, made orthogonal by Löwdin's method, and our own script averages over energy, so counts and shares are approximate.", "A shell's centre is the mean energy of the middle 80% of its filled states, over all its element's atoms, and its marks are the means around their 10% and 90% points. Its count includes its share of the bonds, so a formally empty shell has one too.", "What a shell has below the lowest energy that is counted, as in the 2s bands of N, O and F, is left out, so its count can be short.", "Energies are from the Fermi level, and states are counted down to −12 eV. A shell may have gaps between its marks, so its centre is a mean and needn't be a level. Weight in a distant band can pull a mark far out, and the centre too.", "Densities of states are of both spins, and are converged to about 5%, except beside narrow peaks and in dips. Those at the Fermi level are averaged over about 0.1 eV, so beside a steep edge they take in its tail.", "The rest of the states lies in shells that aren't named, such as most elements' outer s, or in no orbital, as between the atoms. Most metals' empty p shells aren't projected on, so their neighbours' counts and shares take in part of that weight."], "caution": "The crystal's structure or ground state is in some doubt; see the notes after the results.", "structure": {"cell": {"a": 3.28, "c": 15.842}, "sites": [["Zr", "6c", 0, 0, 0.2549], ["N", "3a", 0, 0, 0]], "relaxed_in": "r²SCAN", "starting_structure": "a calculated one from the Alexandria database"}, "values": {"filled_shells": {"Zr 4d": {"electrons_per_atom": 2.8, "centre_eV": -2.27, "lower_mark_eV": -5.6, "upper_mark_eV": -0.4}, "N 2p": {"electrons_per_atom": 4.0, "centre_eV": -5.2, "lower_mark_eV": -6.0, "upper_mark_eV": -4.0}}, "states_at_the_fermi_level_per_eV_per_atom": 0.34, "mean_states_per_eV_per_atom_in_ranges_from_the_fermi_level": {"−1.5 to 0 eV": 0.71, "−0.3 to 0 eV": 0.6, "0 to 0.3 eV": 0.37, "0 to 1.5 eV": 0.56}, "shares_at_the_fermi_level_percent": {"Zr 4d": 88, "N 2p": 6, "the rest": 5}, "states_at_the_fermi_level_per_eV_per_atom_of_its_element": {"Zr 4d": 0.45, "N 2p": 0.065}}, "ground_state": {"method": "r²SCAN", "program": "our DFT code", "energy_above_hull_meV_per_atom": 76, "magnetic_order": "antiferromagnetic"}, "notes_on_the_results": {"notes": ["Within 1.5 eV of the Fermi level the density of states, per eV and atom and averaged over about 0.1 eV, is highest (1.29) at −1.05 eV. It stays above half of that from −1.93 to −0.93 eV, which reaches beyond those 1.5 eV. Within 1.5 eV of the Fermi level it is lowest (0.31) at −0.75 eV.", "The remaining notes are on the crystal's structure and ground state.", "The crystal lies 76 meV per atom above another structure of this formula, one from the Materials Project in space group P4_2/mnm.", "Only some starts reach its moments, and DFT often gives such a metal moments that the real one lacks, so this one's may not be real."]}, "run_times": {"this_property": ["Our DFT code, r²SCAN single point with density of states (6 atoms, 13×13×13 k-mesh, 23×23×23 k-mesh for the density of states, spin-polarised): 70 s on 16 vCPUs (Intel Xeon)."]}}